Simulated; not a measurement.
{"conductor": "Cu (fcc)", "space_group": "Fm-3m (225)", "shape": "a free-standing (111) film", "atoms_in_the_bare_cut's_repeat": "Cu3", "cover_on_the_upper_face": "Cl", "nominal_thickness_nm_at_r²SCAN's_lattice": 0.62, "series": ["The (111) films of Cu (fcc), with Cl on the upper face", "Covers on the 0.62 nm (111) film of Cu (fcc)"], "about": "The ballistic conductance counts the channels that are open along the current, with the atoms at rest. It's the most that this perfect periodic structure could pass, with ideal contacts, and isn't a resistivity: a real line conducts far less once it's longer than a mean free path, and roughness can scatter its surface's states most.", "method": "Plane-wave PAW DFT in VASP, in r²SCAN, PBEsol and RPBE, at 450 eV, with the datasets Cl and Cu, about 13 Å of vacuum and no dipole correction. The structure is r²SCAN's, and in PBEsol and RPBE it's scaled evenly to that method's own bulk volume, without being relaxed again. The self-consistent run, which gives the work function, has a Gaussian smearing of 0.06 eV, and k-points that span 96 Å or more. In its fixed potential we took the bands and their slopes at 588 k-points in r²SCAN, on a mesh that is 2 times as fine near the Fermi level. Our own script then continued each level linearly across its cell of that mesh, found the chemical potential at 300 K, and averaged the number of open channels over the electrons' energies. The bulk's values are calculated likewise, along the same direction. The nominal thickness is that of a layer that holds the conductor's atoms at the bulk's mean volume for an atom. The adsorption energy is over the bare film and half of a molecule of Cl2, at 0 K and with no zero-point energy, so a negative one binds. 1 fΩ m² is 10⁻¹⁵ Ω m², and one quantum is 77.5 µS.", "structure_found_by": "It's a flat cut through the crystal. It keeps r²SCAN's bulk lattice along its plane, in the shortest repeat. PBEsol relaxed all its atoms, both as cut and from a shaken start with no symmetry. The shaken one ended no lower, to within 4 meV, so r²SCAN then relaxed the other. Longer repeats and other packings weren't searched, so it needn't be the lowest form, and a real film might reconstruct or break up. One Cl atom in each 2 of those repeats was then set on the upper face at 6 places in turn, and the whole film was shaken and relaxed in PBEsol. Those ended up to 0.14 eV apart, and r²SCAN relaxed the lowest, in any symmetry that it nearly had and that cost it no energy. It did the same for the next that was over 0.02 eV higher, and this is the lower of the two. Other coverages, other orders and starts beneath the face weren't tried. The cover has one atom in every 2 repeats of the bare film, or 9.0 per nm². It's perfectly ordered, so it changes the bands but scatters nothing. Its atoms lie 2.5 Å apart, in rows that are 4.4 Å apart and run at 60° to [10-1] and 30° to [1-21]. r²SCAN's relaxation has 0.1 eV of smearing, and k-points that span 40 Å or more. With those it also tried a start with parallel moments and one with mixed signs. The cell is 0.008 eV lower with moments, so it was relaxed again with them, and the other methods start from those. Each method's final run also started from larger moments, whose state is taken, with no further relaxation, if it's over 3 meV lower. Another magnetic order may be lower still.", "tests": "Our sums gave free electrons' exact conductance within 1% in one, two and three dimensions, but they can miscount at a node or a small gap, usually upwards, unless the mesh there is very fine. Several metals' bulk conductances are within about 1% of those that a second code, our DFT code, gave by another method, and CoSi's and CuAl2's within 3%. A finer mesh moved most tested bulks' by at most about 1%. In seven films, of Cu, Ru, Mo, NiAl, MoP, CoSi and NbAs, a cutoff of 600 eV, 5 Å more vacuum, denser k-points or a finer mesh for the bands moved r²SCAN's conductance by at most 1.1%, its excess energy by 0.4% and its work function by 0.03 eV (0.7%). ", "lab_check": "The conductance hasn't been checked against measurements. The work functions missed our check, on 24 clean faces of ten elements, in films of 1.5 nm or more, against Derry, Kern and Worth's recommended values (as arXiv:1902.07811 quotes them). On average r²SCAN's were 0.28 eV (5.9%) off, PBEsol's 0.20 eV (4.2%) and RPBE's 0.41 eV (8.7%), mostly too low, where our mark was 5%. Their changes between faces were 38 to 43% off, against a mark of 35%, though about 89% had the right sign.", "results": {"r²SCAN": {"ballistic_conductance_along": {"[10-1]": {"in_quanta_of_2e2_over_h_per_nm_of_width": 6.9, "per_area_of_the_cross_section_per_fOhm_m2": 0.863, "the_bulk's_per_fOhm_m2": 1.17, "over_the_bulk's": 0.735, "over_the_bare_film's": 0.663, "quanta_with_the_chemical_potential_shifted_by_eV": {"-0.2": 7.23, "-0.1": 7.23, "+0.1": 7.66, "+0.2": 8.14}, "conductivity_over_the_bulk's_if_all_states_had_one_lifetime": 0.53}, "[1-21]": {"in_quanta_of_2e2_over_h_per_nm_of_width": 8.47, "per_area_of_the_cross_section_per_fOhm_m2": 1.06, "the_bulk's_per_fOhm_m2": 1.13, "over_the_bulk's": 0.939, "over_the_bare_film's": 0.89, "quanta_with_the_chemical_potential_shifted_by_eV": {"-0.2": 9.04, "-0.1": 9.15, "+0.1": 9.37, "+0.2": 9.87}, "conductivity_over_the_bulk's_if_all_states_had_one_lifetime": 0.793}}, "density_of_states_at_the_chemical_potential_per_eV_and_atom_of_the_conductor": 0.307, "the_bulk's_density_of_states": 0.282, "mean_of_the_two_faces'_work_functions_eV": 5.04, "adsorption_energy_eV_per_atom": -0.94, "moments_in_the_atoms'_spheres_muB": "none"}, "PBEsol": {"lengths_scaled_by": 0.9966, "ballistic_conductance_along": {"[10-1]": {"in_quanta_of_2e2_over_h_per_nm_of_width": 7.05, "per_area_of_the_cross_section_per_fOhm_m2": 0.885, "the_bulk's_per_fOhm_m2": 1.18, "over_the_bulk's": 0.748, "over_the_bare_film's": 0.671, "quanta_with_the_chemical_potential_shifted_by_eV": {"-0.2": 7.21, "-0.1": 6.97, "+0.1": 7.65, "+0.2": 8.0}, "conductivity_over_the_bulk's_if_all_states_had_one_lifetime": 0.529}, "[1-21]": {"in_quanta_of_2e2_over_h_per_nm_of_width": 8.71, "per_area_of_the_cross_section_per_fOhm_m2": 1.09, "the_bulk's_per_fOhm_m2": 1.14, "over_the_bulk's": 0.962, "over_the_bare_film's": 0.908, "quanta_with_the_chemical_potential_shifted_by_eV": {"-0.2": 9.17, "-0.1": 8.81, "+0.1": 9.35, "+0.2": 9.6}, "conductivity_over_the_bulk's_if_all_states_had_one_lifetime": 0.808}}, "density_of_states_at_the_chemical_potential_per_eV_and_atom_of_the_conductor": 0.332, "the_bulk's_density_of_states": 0.295, "mean_of_the_two_faces'_work_functions_eV": 5.02, "adsorption_energy_eV_per_atom": -0.96, "moments_in_the_atoms'_spheres_muB": "none"}, "RPBE": {"lengths_scaled_by": 1.0272, "ballistic_conductance_along": {"[10-1]": {"in_quanta_of_2e2_over_h_per_nm_of_width": 7.2, "per_area_of_the_cross_section_per_fOhm_m2": 0.877, "the_bulk's_per_fOhm_m2": 1.12, "over_the_bulk's": 0.784, "over_the_bare_film's": 0.723, "quanta_with_the_chemical_potential_shifted_by_eV": {"-0.2": 7.13, "-0.1": 7.06, "+0.1": 7.67, "+0.2": 7.96}, "conductivity_over_the_bulk's_if_all_states_had_one_lifetime": 0.559}, "[1-21]": {"in_quanta_of_2e2_over_h_per_nm_of_width": 8.8, "per_area_of_the_cross_section_per_fOhm_m2": 1.07, "the_bulk's_per_fOhm_m2": 1.07, "over_the_bulk's": 0.999, "over_the_bare_film's": 0.959, "quanta_with_the_chemical_potential_shifted_by_eV": {"-0.2": 8.87, "-0.1": 8.65, "+0.1": 9.24, "+0.2": 9.48}, "conductivity_over_the_bulk's_if_all_states_had_one_lifetime": 0.829}}, "density_of_states_at_the_chemical_potential_per_eV_and_atom_of_the_conductor": 0.365, "the_bulk's_density_of_states": 0.309, "mean_of_the_two_faces'_work_functions_eV": 4.96, "adsorption_energy_eV_per_atom": -0.56, "moments_in_the_atoms'_spheres_muB": "none"}}, "agreement_on_the_conductance_per_area": {"[10-1]": {"range_across_methods_as_percent_of_their_mean": 2, "it_is": "below the bulk's in every method"}, "[1-21]": {"range_across_methods_as_percent_of_their_mean": 3, "it_is": "within 3% of the bulk's in at least one method"}}, "inside_the_film": {"about": "In r²SCAN. The shares of the conductance along [10-1] weigh each state by its projections on the atoms' spheres, which favour d orbitals.", "layers": 3, "spacings_of_the_top_layers_in_the_bulk_and_here_A": [[2.064, 2.032], [2.064, 2.051]], "the_cover": {"atoms_per_nm2": 9.0, "height_over_the_conductor's_highest_atom_A": 2.02, "bonds_within_1.25_times_its_shortest_A": {"Cu": [2.35, 2.6, 2.6]}, "percent_of_the_conductance": 17.0}, "percent_of_the_conductance_by_layer_from_the_top": [["Cu2", 25.7], ["Cu2", 27.4], ["Cu2", 29.9]]}, "structure_in_r²SCAN": {"repeat_A": [[3.7926, 2.1896, 0.0], [-1.2642, 2.1896, 0.0]], "currents'_directions": {"[10-1]": [1.0, 0.0, 0.0], "[1-21]": [0.0, -1.0, 0.0]}, "atoms_A": [["Cu", 2.576, 1.488, 7.435], ["Cu", 1.313, 0.758, 9.476], ["Cu", 0.025, 0.015, 11.514], ["Cu", 3.844, 3.679, 7.441], ["Cu", 2.574, 2.946, 9.503], ["Cu", 1.318, 2.221, 11.529], ["Cl", 1.038, 0.6, 13.547]], "their_moments_muB": [0.0, 0.0, 0.0, 0.0, 0.0, 0.0]}, "notes_on_the_results": {"doubts": ["Cl atoms this close in their rows probably repel one another, so they bind more weakly than in a sparser cover, and their overlap may be much of the change in conductance."]}, "run_times": ["r²SCAN relaxation of a bulk crystal, in VASP (1 atoms): 18 s on 16 vCPUs (AMD EPYC).", "r²SCAN bands of a bulk crystal, in VASP (1 atoms): 175 s on 16 vCPUs (AMD EPYC).", "PBEsol relaxation of a bulk crystal, in VASP, 2 runs (1 atoms): 5 to 10 s each on 16 vCPUs (AMD EPYC).", "PBEsol bands of a bulk crystal, in VASP (1 atoms): 83 s on 16 vCPUs (AMD EPYC).", "RPBE relaxation of a bulk crystal, in VASP, 2 runs (1 atoms): 6 to 14 s each on 16 vCPUs (AMD EPYC).", "RPBE bands of a bulk crystal, in VASP (1 atoms): 78 s on 16 vCPUs (AMD EPYC).", "PBEsol relaxation of a film, in VASP, 10 runs (3 to 7 atoms): 18 to 496 s each on 16 vCPUs (AMD EPYC, Intel Xeon).", "r²SCAN relaxation of a film, in VASP, 4 runs (3 to 7 atoms): 55 to 439 s each on 16 vCPUs (AMD EPYC, Intel Xeon).", "r²SCAN single point of a film, in VASP, 8 runs (3 to 7 atoms): 50 to 1,080 s each on 16 vCPUs (AMD EPYC, Intel Xeon).", "r²SCAN bands of a film, in VASP, 2 runs (3 to 7 atoms): 158 to 4,019 s each on 16 vCPUs (AMD EPYC).", "r²SCAN single point of a bulk crystal, in VASP (1 atoms): 161 s on 16 vCPUs (AMD EPYC).", "PBEsol bands of a film, in VASP, 2 runs (3 to 7 atoms): 61 to 1,097 s each on 16 vCPUs (AMD EPYC, Intel Xeon).", "PBEsol single point of a bulk crystal, in VASP (1 atoms): 61 s on 16 vCPUs (AMD EPYC).", "RPBE bands of a film, in VASP, 2 runs (3 to 7 atoms): 70 to 1,804 s each on 16 vCPUs (AMD EPYC).", "RPBE single point of a bulk crystal, in VASP (1 atoms): 91 s on 16 vCPUs (AMD EPYC).", "r²SCAN relaxation of a molecule, in VASP, 2 runs (2 atoms): 20 to 36 s each on 16 vCPUs (Intel Xeon).", "r²SCAN single point of a molecule, in VASP (2 atoms): 18 s on 16 vCPUs (AMD EPYC).", "PBEsol single point of a film, in VASP, 2 runs (3 to 7 atoms): 69 to 410 s each on 16 vCPUs (AMD EPYC).", "PBEsol relaxation of a molecule, in VASP, 2 runs (2 atoms): 10 to 11 s each on 16 vCPUs (Intel Xeon).", "PBEsol single point of a molecule, in VASP (2 atoms): 6 s on 16 vCPUs (Intel Xeon).", "RPBE single point of a film, in VASP, 2 runs (3 to 7 atoms): 85 to 452 s each on 16 vCPUs (AMD EPYC).", "RPBE relaxation of a molecule, in VASP, 2 runs (2 atoms): 8 to 14 s each on 16 vCPUs (AMD EPYC).", "RPBE single point of a molecule, in VASP (2 atoms): 9 s on 16 vCPUs (AMD EPYC)."]}